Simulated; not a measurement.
{"fragment": "Si3H8", "formula": "Si3H8", "covered_by": "acac*, 4 in the cell, or 2.6 a nm²", "abbreviations": {"acac": "acetylacetonate, C5H7O2"}, "face": "CoSi(100)", "about": "Part of a network of reactions for the thermal atomic layer deposition of CoSi on itself. The slab was cut from the crystal at rev-vdW-DF2's lattice (a = 4.419 Å), and is 7.5 Å thick, with its lowest 50% of atoms held and Co and Si outermost. In rev-vdW-DF2 it had the lowest surface energy, by only 1 to 3%, of 29 endings of 6 low-index faces that aren't polar, each in its smallest cell, at chemical potentials midway between those of the film's equilibria with its two neighbouring solids. In rev-vdW-DF2's tests of this slab with Cl, CO and an adatom, a finer k-mesh than the energies' moved an energy of adsorption by up to 0.008 eV (0.5%), a wider cell (where the site was the same) by 0.005 eV (0.3%), and more held layers by 0.01 eV (0.7%), where the percentages are of those energies' mean size. The clean slab has no moment in rev-vdW-DF2, but r²SCAN+rVV10 has a magnetic state that is 20 meV an atom lower, which isn't used.", "method": "Plane-wave PAW DFT in our DFT code. rev-vdW-DF2 made the structures and vibrations, from starts that learned potentials proposed, and r²SCAN+rVV10, optB88-vdW and RPBE are single points on those structures. optB88-vdW is close kin to rev-vdW-DF2, so their agreement shows little. RPBE has no dispersion, so it binds large fragments too weakly, to the slab and to each other. A star marks what is adsorbed. Energies are electronic, with no zero-point energy unless they say so. PET-MAD ran with D3 dispersion. The slab is Co64Si64, with its lowest 64 atoms held, in a cell of 1.56 nm² by 27.5 Å, with a dipole correction. Its k-mesh is 2×2 shifted for structures and 2×2 shifted for energies, which are extrapolated from a Gaussian smearing of 0.2 eV. Each energy had a search for lower electronic states. rev-vdW-DF2's also tested for a magnet, and the other methods have spin only where it found one. In a bond or a structure the slab's atoms are marked (s) and the layer's (l), and z is from the slab's highest atom under the layer alone. Atoms count as bonded within 1.22 times the sum of their covalent radii plus 0.1 Å, and hollows of different stacking aren't told apart. Wavenumbers are with the slab held still, so by the reduced mass the stretch of a bond to one of its atoms is too low, by up to about half where that atom is much the lighter. The layer is held still too, so the stretch of a heavy atom's bond to one of its light atoms can be several times too low. The layer's copies are spectators, and whatever the equation names is added to them. Every structure has that same count, which stay whole on the slab but are arranged anew, and its energy is taken against the layer alone, as its own search arranged it, which needn't be the lowest way. What is added can squeeze the spectators into the rest of a small cell, which can cost more than on a wide face at this coverage. Only a metal atom that is added, bare or in a complex, may bond to spectators, and not if one of its ligands is their like. Any other bond to one counts as another species, and so as another step. Whether such a layer would form, or last at a process's temperature, isn't tested here.", "the_layer_alone_in_rev-vdW-DF2": {"copies_by_their_bonds": {"C to 1 Co (×3); O to 1 Si (×2)": 1, "C to 1 Co (×2); O to 1 Si (×2)": 1, "C to 1 Co; C to 1 Co and 1 Si; O to 1 Si (×2)": 1, "O to 1 Co; O to 1 Si": 1}}, "known_errors": ["Against 9 binding energies of H, O and small molecules on Ru, Rh and Ir, derived from measurements, the mean absolute error was 0.33 eV (29% of the mean size) in rev-vdW-DF2, 0.49 (43%) in r²SCAN+rVV10, 0.33 (29%) in optB88-vdW and 0.29 (25%) in RPBE. In rev-vdW-DF2, all of them were too strong. RPBE's error is mostly that of NH₃ and two alkanes, which it binds too weakly or not at all. In rev-vdW-DF2, 7 differences between them of over 0.2 eV (0.61 on average) were 25% off, and 100% had the right sign. So rev-vdW-DF2 missed our pass mark (0.2 eV and 25%, with differences under 50% off and 85% right in sign). Trends between faces are barely tested. No measured case had a halogen, a precursor or a large ligand, or was on Mo or a compound.", "That check is of clean faces. Among spectators only two values were checked, water's binding among O on Ru and CO's barrier to burning among O on Rh (with 0.44 of a layer, against the measured 0.5), and the mean absolute error was 0.18 eV (20% of the mean size) in rev-vdW-DF2, 0.33 (37%) in r²SCAN+rVV10, 0.18 (21%) in optB88-vdW and 0.27 (30%) in RPBE. These are too few for a pass.", "A lower arrangement may exist. A fragment that is no step's reactant has seldom had such a start.", "Of 161 random states and tops on covered faces, a search twice as long from another seed found one lower by over 0.1 eV for 29 (18%), by 1.12 eV at most, and only a higher one for 25. It found one for 1 of the 2 that had none.", "In 14 random cases with no spin in the narrower cells, VASP's r²SCAN+rVV10 gave the saddles' heights over their two ends within 0.008 eV of this program's on average (1.0% of their mean size), and 0.04 eV at worst."], "search": "The learned potential PET-MAD relaxed 56 starts, and then 32 changes to the lowest. The starts brought the free molecule down onto the layer or into a hole in it, or took its poses from the clean face, so a lower form may lie behind a barrier. Some were set aside, as it broke up (10 starts); a spectator broke up (3 starts); a spectator rose out of contact with the slab (1 start); it bonded to a spectator (1 start). Another learned potential relaxed the lowest again. DFT relaxed 6 of the proposed structures. The given state is from one that was taken from the path of a step.", "reaction": "Si3H8(g) → Si3H8*", "its_energy_eV": {"clean": {"rev-vdW-DF2": -3.47, "r²SCAN+rVV10": -4.01, "optB88-vdW": -3.15, "RPBE": -2.1}}, "entrance": "PET-MAD pressed the molecule through the layer onto the slab and lifted it off in several ways, and DFT relaxed only the highest point of the lowest one or two, with the height of its centre held and springs that keep its bonds from stretching far, which can raise it. A point whose layer then moved by over 0.8 Å is passed over, so the easiest way in may be lower. It lay 5.7 Å from the slab, and at -0.15 eV against the free molecule in rev-vdW-DF2. So no clear barrier over the gas was seen, but the potential may hide one further in. The layer moved by up to 0.6 Å in that relaxation, so a point further in may lie higher.", "in_rev-vdW-DF2": {"bonded": "Si to 1 Co; H to 1 Co (×3); Si to 1 Co and 1 Si (×2)", "bonded_on_the_clean_face": "Si to 1 Co; H to 1 Co (×3); Si to 1 Co and 1 Si (×2)", "bonds_to_the_slab_Å": {"Si1–Co(s)": [2.28], "H4–Co(s)": [1.52], "Si5–Co(s)": [2.29], "Si5–Si(s)": [2.51], "H7–Co(s)": [1.52], "Si8–Co(s)": [2.27], "Si8–Si(s)": [2.4], "H11–Co(s)": [1.53]}, "own_bonds_Å": {"Si1–H2": 1.5, "Si1–H3": 1.51, "Si1–H4": 1.91, "Si1–Si5": 2.41, "Si5–H6": 1.52, "Si5–H7": 1.86, "Si5–Si8": 2.67, "Si8–H9": 1.5, "Si8–H10": 1.49, "Si8–H11": 1.8}, "bader_charge_e": -0.17, "bader_charges_e": {"Si1": 1.59, "Si5": 0.84, "Si8": 1.51}, "work_function_eV": {"the_layer_alone": 3.63, "with_it": 3.18}, "wavenumbers_cm-1": "123 127 165 181 241 256 284 318 329 387 409 430 476 488 558 575 619 635 674 678 723 806 874 892 901 1795 1832 1842 1956 2038 2122 2131 2153", "to_the_nearest_spectators_Å": ["H10–H(l) 2.21", "H9–H(l) 2.24", "Si5–O(l) 2.90"]}, "notes": ["Some of the clean face's values are from a cell of another width."], "doubts": ["Some of these results are doubtful; see the notes after them."], "notes_on_the_results": {"doubts": ["On PET-MAD 15 of 56 starts of Si3H8* broke up, so it may split where it reaches the slab, as most of those starts put it in a ready hole in the layer. Its state is only the lowest that stayed whole.", "In rev-vdW-DF2 2 of 4 starts of Si3H8* on the clean face didn't stay as they were. The lowest of those became SiH3SiH2SiH2* + H*, 0.19 eV above the given state, which may be short-lived.", "On PET-MAD 58 of 112 starts of Si3H8* on the clean face broke up, so it may split as it lands. Its state is only the lowest that stayed whole."]}, "run_times": ["a search for a fragment's layers with the learned potential PET-MAD (268 atoms): 9,609 s on 16 vCPUs (AMD EPYC).", "anneals by molecular dynamics, and relaxations with a learned potential, and not DFT (184 atoms): 136 s on one shared H100.", "relaxations with a learned potential, and not DFT, 2 runs (184 to 195 atoms): 2 s each on one shared H100.", "rev-vdW-DF2 relaxation of a slab in our DFT code, 10 runs (184 to 195 atoms): 113 to 2,174 s each on 16 vCPUs (AMD EPYC, Intel Xeon).", "rev-vdW-DF2 single point on a slab in our DFT code, with a search for lower electronic states, 6 runs (184 to 195 atoms): 101 to 8,754 s each on 16 vCPUs (AMD EPYC, Intel Xeon).", "a search for a fragment's poses with the learned potential PET-MAD (139 atoms): 1,536 s on 16 vCPUs (AMD EPYC).", "a search for a fragment's poses among spectators with the learned potential PET-MAD (195 atoms): 2,697 s on 16 vCPUs (AMD EPYC).", "r²SCAN+rVV10 single point on a slab in our DFT code, with a search for lower electronic states, 4 runs (184 to 195 atoms): 383 to 889 s each on 16 vCPUs (AMD EPYC, Intel Xeon).", "optB88-vdW single point on a slab in our DFT code, with a search for lower electronic states, 4 runs (184 to 195 atoms): 66 to 323 s each on 16 vCPUs (AMD EPYC, Intel Xeon).", "RPBE single point on a slab in our DFT code, with a search for lower electronic states, 4 runs (184 to 195 atoms): 63 to 94 s each on 16 vCPUs (AMD EPYC, Intel Xeon).", "rev-vdW-DF2 force constants of an adsorbate by finite differences in our DFT code, 2 runs (195 atoms): 873 to 3,472 s each on 16 vCPUs (AMD EPYC, Intel Xeon).", "rev-vdW-DF2 relaxation with a molecule's height held in our DFT code, with the learned potential PET-MAD choosing the steps, 2 runs (195 atoms): 265 to 442 s each on 16 vCPUs (AMD EPYC, Intel Xeon)."]}